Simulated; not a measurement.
{"formula": "CsMnZrS3", "space_group": "Cmcm", "property": "band gap", "method": {"name": "HSE06, without phonons or spin–orbit coupling", "program": "dft", "known_error": "In our tests HSE06 and r²SCAN disagreed on which magnets are half-metals, as on Co₂MnSi and Co₂FeSi, and we have no test of one spin's gap against measurement."}, "notes": ["HSE06 exaggerates a metal's splitting of the spins, and can make a half-metal of one that really has no such gap, or no moments.", "The calculation keeps the crystal's symmetry, so it could miss a gap that needs orbitals or charges to order, or atoms to pair.", "The remaining notes are on the crystal's structure and ground state.", "Without a U, r²SCAN+rVV10 can turn an insulating sulfide or selenide with moments into a metal, as r²SCAN did GaV₄S₈ in our tests, though most such metals had no gap in HSE06 either.", "r²SCAN+rVV10 can give a metal moments that are too large, or that the real one lacks, and can choose the wrong order."], "caution": "The crystal's structure or ground state is in some doubt; see the notes after the results.", "structure": {"cell": {"a": 3.831, "b": 15.396, "c": 9.982}, "sites": [["Cs", "4c", 0, 0.2612, 0.25], ["Mn", "4c", 0, 0.5384, 0.25], ["Zr", "4a", 0, 0, 0], ["S", "4c", 0, 0.9476, 0.25], ["S", "8f", 0, 0.3866, 0.5479]], "relaxed_in": "r²SCAN+rVV10", "starting_structure": "a calculated one from the Alexandria database"}, "values": {"band_gap_eV": 0.0, "gap_of_one_spin_eV": 2.02}, "ground_state": {"method": "r²SCAN+rVV10", "program": "dft", "energy_above_hull_meV_per_atom": 16, "band_gap_eV": 0.0, "magnetic_order": "ferromagnetic", "kind_of_order_is_decided_in_this_method": false}, "notes_on_the_results": {"notes": ["The valence and conduction bands overlap, by at least 0.57 eV.", "It is a half-metal in HSE06: the majority spin has a gap of 2.02 eV, with the Fermi level about 1.6 eV above the gap's lower edge.", "In r²SCAN+rVV10 it is a half-metal too.", "The remaining notes are on the crystal's structure and ground state.", "The magnetic order is undecided, since the lowest states are too close to rank with confidence."]}, "run_times": {"this_property": ["HSE06 single point with band energies (12 atoms, 81 k-points, bands at 8 k-points, spin-polarised): 91 s on 16 vCPUs (Intel Xeon).", "HSE06 single point with band energies (12 atoms, 81 k-points, bands at 8 k-points, spin-polarised): 53 s on 32 vCPUs (Intel Xeon).", "PBEsol+U single point, 2 runs (12 atoms, 10 k-points, spin-polarised): 9 to 11 s each on 4 vCPUs (Intel Xeon).", "PBEsol+U search for the lowest filling of the orbitals (12 atoms, 10 k-points, spin-polarised, light settings): 10 s on 4 vCPUs (Intel Xeon).", "Together these used 55 vCPU-minutes."]}}